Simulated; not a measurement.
{"formula": "TaNb2Sn", "space_group": "Ama2", "property": "orbital make-up of the electronic states", "method": {"name": "r²SCAN, with Löwdin's projections of the states", "program": "our DFT code", "known_error": "In our tests on 61 crystals, our DFT code and VASP agreed within 0.05 eV on a centre and 1 point on a share nine times in ten, but another choice of orbitals often changes a share by 10 to 60% of itself, and typically moves a centre by 0.1 eV, or by 0.3 for an early metal's d and 0.7 for a metal's p."}, "notes": ["Our DFT code projects the states on free atoms' orbitals, made orthogonal by Löwdin's method, and our own script averages over energy, so counts and shares are approximate.", "A shell's centre is the mean energy of the middle 80% of its filled states, over all its element's atoms, and its marks are the means around their 10% and 90% points. Its count includes its share of the bonds, so a formally empty shell has one too.", "Energies are from the Fermi level, and states are counted down to −17 eV. A shell may have gaps between its marks, so its centre is a mean and needn't be a level. Weight in a distant band can pull a mark far out, and the centre too.", "Densities of states are of both spins, and are converged to about 5%, except beside narrow peaks and in dips. Those at the Fermi level are averaged over about 0.1 eV, so beside a steep edge they take in its tail.", "The rest of the states lies in shells that aren't named, such as most elements' outer s, or in no orbital, as between the atoms. Most metals' empty p shells aren't projected on, so their neighbours' counts and shares take in part of that weight.", "These states are calculated without spin–orbit coupling, which would split Sn 5p and Ta 5d."], "values": {"filled_shells": {"Ta 5d": {"electrons_per_atom": 4.0, "centre_eV": -1.82, "lower_mark_eV": -4.3, "upper_mark_eV": -0.3}, "Nb 4d": {"electrons_per_atom": 4.3, "centre_eV": -1.79, "lower_mark_eV": -4.3, "upper_mark_eV": -0.3}, "Sn 5s": {"electrons_per_atom": 1.2, "centre_eV": -8.4, "lower_mark_eV": -9.1, "upper_mark_eV": -5.5}, "Sn 5p": {"electrons_per_atom": 2.9, "centre_eV": -3.28, "lower_mark_eV": -5.0, "upper_mark_eV": -1.0}}, "states_at_the_fermi_level_per_eV_per_atom": 1.23, "mean_states_per_eV_per_atom_in_ranges_from_the_fermi_level": {"−1.5 to 0 eV": 1.01, "−0.3 to 0 eV": 1.39, "0 to 0.3 eV": 0.81, "0 to 1.5 eV": 0.48}, "shares_at_the_fermi_level_percent": {"Nb 4d": 57, "Ta 5d": 28, "Sn 5p": 6, "Sn 5s": 1, "the rest": 8}, "states_at_the_fermi_level_per_eV_per_atom_of_its_element": {"Ta 5d": 1.4, "Nb 4d": 1.41, "Sn 5s": 0.03, "Sn 5p": 0.27}}, "structure": {"cell": {"a": 5.242, "b": 7.543, "c": 7.533}, "sites": [["Ta", "4b", 0.25, 0.1212, 0], ["Nb", "4a", 0, 0, 0.3752], ["Nb", "4b", 0.25, 0.3768, 0.2542], ["Sn", "4b", 0.25, 0.2486, 0.6266]], "relaxed_in": "r²SCAN", "starting_structure": "a calculated one from the Open Quantum Materials Database"}, "ground_state": {"method": "r²SCAN", "program": "our DFT code", "energy_above_hull_meV_per_atom": 2, "magnetic_order": "none"}, "notes_on_the_results": {"notes": ["Within 1.5 eV of the Fermi level the density of states, per eV and atom and averaged over about 0.1 eV, is highest (1.46) at −0.15 eV. It stays above half of that from −0.83 to +0.18 eV. Within 1.5 eV of the Fermi level it is lowest (0.24) at +0.45 eV."]}, "run_times": {"this_property": ["Our DFT code, r²SCAN single point with density of states (8 atoms, 7×7×7 k-mesh, 13×13×13 k-mesh for the density of states): 60 s on 16 vCPUs (Intel Xeon)."]}}